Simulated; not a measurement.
{"formula": "AgMg2InTe4", "space_group": "I-42m", "property": "self-trapping of a carrier as a small polaron", "of": {"carrier": "electron"}, "method": {"name": "r²SCAN+rVV10 supercell at one k-point, searched from several distortions in PBEsol, with the carrier's self-interaction avoided by taking its energy from an orbital of the distorted, neutral cell and its forces from a run with a twentieth of it, and corrected for the cell's size", "program": "VASP 6.6.1, with our DFT code for the permittivities, and pydefect 0.10.1 for the correction", "known_error": "In 34 cases in oxides and halides, of which only three were free holes, it agreed with measurement on whether a carrier traps itself."}, "notes": ["A starting distortion around a single atom was calculated for In, and for no other element.", "The values leave out spin–orbit coupling.", "The remaining notes are on the crystal's structure and ground state.", "r²SCAN+rVV10 puts Cu's and Ag's filled d levels too high, so such a compound's gap is typically 0.6 to 1.1 eV too narrow, and can close.", "With spin–orbit coupling a gap in r²SCAN+rVV10 is usually too narrow, so it needn't be nearer the real one than the gap without."], "values": {"trapping_energy_eV": 0.0}, "structure": {"cell": {"a": 6.484, "c": 12.718}, "sites": [["Ag", "2a", 0, 0, 0], ["Mg", "4d", 0, 0.5, 0.25], ["In", "2b", 0, 0, 0.5], ["Te", "8i", 0.2496, 0.2496, 0.1259]], "relaxed_in": "r²SCAN+rVV10", "starting_structure": "a calculated one from the Alexandria database"}, "ground_state": {"method": "r²SCAN+rVV10", "program": "our DFT code", "energy_above_hull_meV_per_atom": 9, "magnetic_order": "none"}, "notes_on_the_results": {"notes": ["The supercell has 48 atoms, and its images lie 12.1 Å apart. In that cell, at one mean-value k-point, away from Γ, VASP relaxed one starting distortion with PBEsol, and then with r²SCAN+rVV10 the lowest that stayed localised. In r²SCAN+rVV10, at that k-point, the undistorted cell's lowest empty orbital is 53% on Te, 39% on In and 7% on Ag, counting only what lies within spheres about the atoms, which would miss much of it if it is s-like. The electron's level is the energy of the lowest empty orbital of the distorted, neutral cell.", "A localised electron is only metastable, and costs 0.30 eV more than a free one at the conduction-band bottom. So the trapping energy is given as 0. Its level lies 0.03 eV below that edge, and the distortion costs 0.33 eV.", "35% of its orbital is on one In, with 46% in all on four Te nearby. The In's 4 bonds to Te, of 2.80 Å, lengthen by 0.13 Å.", "These energies already include pydefect's correction for the cell's small size, mostly for the ions' polarisation beyond it. It lowers the electron's energy by 0.06 eV and deepens its level by 0.12 eV, but those parts depend on the supercell, and only the totals belong to the crystal. The correction uses a high-frequency permittivity of 6.5 to 6.7 by axis, and a static permittivity of 8.8 to 9.1 by axis."]}, "run_times": {"this_property": ["Our DFT code, r²SCAN single point, 2 runs (8 atoms): 8 s (32 k-points) and 9 s (147 k-points) on 4 vCPUs.", "Our DFT code, r²SCAN single point with band energies, 2 runs (8 atoms, 32 k-points): 5 s (bands at 3 k-points) and 9 s (bands at 39 k-points) on 4 vCPUs.", "Our DFT code, r²SCAN DFPT Γ-point phonons, permittivity and Born charges with their ground state (8 atoms, 75 k-points, 7×7×7 k-mesh for the density and further k-points of its own for the field's response): 67 s on 16 vCPUs (AMD EPYC).", "pydefect, finite-size charge corrections, 2 runs: 3 s each on 4 vCPUs (AMD EPYC)."]}}